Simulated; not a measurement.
{"formula": "Cs2Pd2RhS4", "space_group": "Fmmm", "property": "orbital make-up of the electronic states", "method": {"name": "r²SCAN+rVV10, with Löwdin's projections of the states", "program": "our DFT code", "known_error": "In our tests on 61 crystals, our DFT code and VASP agreed within 0.05 eV on a centre and 1 point on a share nine times in ten, but another choice of orbitals often changes a share by 10 to 60% of itself, and typically moves a centre by 0.1 eV, or by 0.3 for an early metal's d and 0.7 for a metal's p."}, "notes": ["Our DFT code projects the states on free atoms' orbitals, made orthogonal by Löwdin's method, and our own script averages over energy, so counts and shares are approximate.", "A shell's centre is the mean energy of the middle 80% of its filled states, over all its element's atoms, and its marks are the means around their 10% and 90% points. Its count includes its share of the bonds, so a formally empty shell has one too.", "Energies are from the valence-band top, and states are counted down to −12 eV, or −17 for Cs 5p and S 3p. A shell may have gaps between its marks, so its centre is a mean and needn't be a level. Weight in a distant band can pull a mark far out, and the centre too.", "The shares of the highest filled and the lowest empty state are means over any states that are degenerate with them. Those within 0.3 eV can differ, since a flatter band nearby can outweigh that state.", "The rest of the states lies in shells that aren't named, such as most elements' outer s, or in no orbital, as between the atoms. Most metals' empty p shells aren't projected on, so their neighbours' counts and shares take in part of that weight.", "The empty d shell of Cs isn't projected on, so the other atoms' shares take in part of that weight.", "These states are calculated without spin–orbit coupling, which would split Cs 5p.", "The remaining notes are on the crystal's structure and ground state.", "r²SCAN+rVV10 can choose the wrong magnetic order, or give one to a crystal that really has none."], "caution": "The crystal's structure or ground state is in some doubt; see the notes after the results.", "values": {"filled_shells": {"Cs 5p": {"electrons_per_atom": 6.0, "centre_eV": -9.1, "lower_mark_eV": -9.5, "upper_mark_eV": -8.5}, "Pd 4d": {"electrons_per_atom": 8.9, "centre_eV": -3.34, "lower_mark_eV": -5.6, "upper_mark_eV": -1.5}, "Rh 4d": {"electrons_per_atom": 8.0, "centre_eV": -2.6, "lower_mark_eV": -5.3, "upper_mark_eV": -0.8}, "S 3p": {"electrons_per_atom": 4.6, "centre_eV": -3.74, "lower_mark_eV": -5.9, "upper_mark_eV": -1.3}}, "shares_within_0.3_eV_of_the_valence_band_top_percent": {"Rh 4d": 46, "S 3p": 25, "Pd 4d": 21, "the rest": 8}, "shares_within_0.3_eV_of_the_conduction_band_bottom_percent": {"Rh 4d": 62, "S 3p": 24, "Pd 4d": 10, "the rest": 3}, "shares_of_the_highest_filled_state_percent": {"Rh 4d": 49, "Pd 4d": 23, "S 3p": 21, "the rest": 7}, "shares_of_the_lowest_empty_state_percent": {"Rh 4d": 60, "S 3p": 38, "the rest": 2}, "other_spins_edge_below_the_valence_band_top_eV": 0.37, "other_spins_edge_above_the_conduction_band_bottom_eV": 0.69, "top_and_bottom_have_opposite_spins": false}, "structure": {"cell": {"a": 6.28, "b": 10.417, "c": 14.181}, "sites": [["Cs", "8i", 0, 0, 0.3372], ["Pd", "8e", 0.25, 0.25, 0], ["Rh", "4a", 0, 0, 0], ["S", "16m", 0, 0.1687, 0.1087]], "relaxed_in": "r²SCAN+rVV10", "starting_structure": "a calculated one from the Open Quantum Materials Database"}, "ground_state": {"method": "r²SCAN+rVV10", "program": "our DFT code", "energy_above_hull_meV_per_atom": 32, "magnetic_order": "ferromagnetic", "kind_of_order_is_decided_in_this_method": false}, "notes_on_the_results": {"notes": ["The highest energy at which Cs 5p holds most of the states is −8.70 eV, and the next band begins 1.85 eV above that.", "The remaining notes are on the crystal's structure and ground state.", "The magnetic order is undecided, since the lowest states are too close to rank with confidence.", "Calculated moments can open a gap as narrow as this crystal's in one that is really a metal, as r²SCAN's do in TaSe₂, though a real gap may also be wider.", "The ground state leaves out spin–orbit coupling, which is strong on Rh, and can change or remove the moments, and with them the order and any gap."]}, "run_times": {"this_property": ["Our DFT code, r²SCAN+rVV10 single point with density of states (9 atoms, 7×7×7 k-mesh, 11×11×11 k-mesh for the density of states, spin-polarised): 66 s on 16 vCPUs (Intel Xeon)."]}}